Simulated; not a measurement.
{"formula": "BaTe3", "space_group": "P-42_1m", "property": "point defect", "of": {"defect": "Te vacancy", "site": ["Te", "4e", 0.2001, 0.7001, 0.4961]}, "method": {"name": "HSE06 supercell at one k-point, with the atoms held where r²SCAN+rVV10 left them after a search in PBEsol, and corrected for its size", "program": "VASP 6.6.1, with our DFT code for the band gap and the permittivities, and pydefect 0.10.1 for the correction", "known_error": "Seven anion vacancies' levels were 0.5 eV from measured ones on average."}, "notes": ["Charges from +2 to −2 were calculated, in a supercell of 48 atoms whose images lie 11.3 Å apart. There, at one mean-value k-point, away from Γ, VASP relaxed 17 defect structures with PBEsol, and then, with r²SCAN+rVV10, the best at each charge that the defect held. A relaxation stops, often at its first step in the second functional, once it is predicted to gain under 4 meV more in the first or 8 meV in the second, and that gain is counted. One that runs out of steps may have up to 50 meV left. The size correction (after Kumagai and Oba) uses a static permittivity of 20 to 25 by axis. Of two sites it is on the one that is lowest at a charge of 0, by 0.58 eV in PBEsol. Its other charges were started only there, and on another site its levels may differ.", "Only the nearest neighbours are listed, so longer bonds may be left out.", "The remaining notes are on the crystal's structure and ground state.", "Without spin–orbit coupling, a narrow gap in r²SCAN+rVV10 of a compound of Sb, Te, Hg or Tl can be too wide as well as too narrow."], "caution": "Some of these results are doubtful; see the notes after them.", "values": {"host_band_gap_eV": 1.5, "stable_charges": null, "transition_levels": [{"charges": "+2/0", "above_valence_band_eV": null, "below_conduction_band_eV": null}, {"charges": "0/-2", "above_valence_band_eV": null, "below_conduction_band_eV": null}]}, "structure": {"cell": {"a": 7.967, "c": 4.415}, "sites": [["Ba", "2a", 0, 0, 0], ["Te", "2c", 0, 0.5, 0.1175], ["Te", "4e", 0.2001, 0.7001, 0.4961]], "relaxed_in": "r²SCAN+rVV10", "starting_structure": "a calculated one from the Materials Project"}, "ground_state": {"method": "r²SCAN+rVV10", "program": "our DFT code", "energy_above_hull_meV_per_atom": 0, "magnetic_order": "none"}, "notes_on_the_results": {"notes": ["VASP then ran HSE06 on four of the defect's structures and on the perfect cell, with the atoms held. Those are the states that were stable in r²SCAN or might become so, and the hybrid hasn't tested any other charge. The valence-band top is the perfect cell's highest level, moved by r²SCAN's step from its k-point to the true top, and the gap of 1.5 eV is HSE06's by our DFT code. These values leave out spin–orbit coupling, which narrows the ground state's gap by 0.10 eV.", "As the Fermi level rises through the gap, the defect's charge seems to go from +2 to 0, then −2. (+2/0) isn't settled: at a charge of +1, its electron might trap itself in so polar a crystal, and no distortion that would trap it was calculated. Whatever that state's energy, the charges +2 and 0 cross 0.34 eV above the valence-band top and 1.16 eV below the conduction-band bottom. The charge of 0 may not be stable at all, since the state at a charge of +1 may lie lower. (0/−2) isn't settled, and came out 1.38 eV above the valence-band top and 0.11 eV below the conduction-band bottom. It takes more than one electron at once (negative U), and there the charge −1 lies 0.24 eV higher.", "Counting from the valence-band top, the study from r²SCAN+rVV10's energies, in the same gap, has (+2/0) unsettled at 0.34 eV; (0/−2) at 1.27 eV.", "At a charge of 0, its nearest Te (at first 2.81 Å away) moves about 0.3 Å inwards. At a charge of −2, one Te atom nearby moves 1.4 Å, to lie between two empty sites, and then has 1 Te at 2.83 Å and 2 Ba at 3.42 Å. At a charge of +2, its nearest Te (at first 2.81 Å away) moves about 0.45 Å outwards.", "That near the conduction-band bottom, and at so high a charge, (0/−2) may not lie in the gap at all, given the error of the correction for the cell's size.", "The study in r²SCAN has these doubts, which the hybrid hasn't tested. A separate search, for the crystal's doping limits, found this defect lower, with a formation energy at the valence-band top of 2.93 eV at a charge of −2, though perhaps on another site. So a stable charge or a level may be missing or wrong here."]}, "run_times": {"this_property": ["Our DFT code, r²SCAN single point, 2 runs (8 atoms): 7 s (45 k-points) and 15 s (160 k-points) on 4 vCPUs (AMD EPYC).", "Our DFT code, r²SCAN single point with band energies, 5 runs (8 atoms): from 9 s (45 k-points, bands at 13 k-points) to 17 s (45 k-points, bands at 41 k-points) on 4 vCPUs, summing to 69 s.", "Our DFT code, HSE06 single point with band energies (8 atoms, 54 k-points, bands at 6 k-points): 2.2 min on 16 vCPUs (AMD EPYC).", "Our DFT code, r²SCAN DFPT Γ-point phonons, permittivity and Born charges with their ground state (8 atoms, 80 k-points, further k-points of its own for the field's response): 3.0 min on 4 vCPUs (Intel Xeon 6975P-C).", "pydefect, finite-size charge corrections, 18 runs: 2 to 3 s each on 4 vCPUs, summing to 40 s.", "Its runs, timed or not, include those on the perfect crystal, and the semilocal search for the defect's structures."]}}